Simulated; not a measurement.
{"series": "recombinative desorption, as the crystal changes (reaction: Cl* + H* → HCl(g); face: (001)-2×1; cover of the other sites: none; strain: that of growth on Si; at neighbouring atoms of two dimers in one row (Si–Cl and Si–H))", "what_changes": "the crystal", "about": "These values are gathered from the members' own records, and the series may have further members that aren't given here. A pair of members is compared in the methods that have both. The methods disagree on it if two put it in opposite orders, each by more than any stated margin, and it's otherwise too close to tell if one is within that margin. Signs are counted likewise. A percentage is null where the mean size is within the margin. Agreement between methods doesn't show that they're right.", "quantities": [{"quantity": "the barrier from the lowest earlier minimum on the surface to the saddle, in eV", "methods_and_checks": ["Plane-wave PAW DFT on slabs in the DFT code, with no zero-point terms. A learned potential proposed the structures, r²SCAN+rVV10 converged them, and any other method is a single point on those. This sort of step missed our check against measurements. Against 6 measured barriers to the desorption of H₂ from Si, Ge and diamond, and of HCl and HBr from Ge, with zero-point terms added and the lowest of our mechanisms for each, r²SCAN+rVV10 was off by 0.33 eV on average (15% of their mean size), and too high in 4. On the same structures the error was 0.34 eV (15%) in HSE06-D3(BJ), 0.43 eV (19%) in rev-vdW-DF2, 0.49 eV (21%) in RPBE. Of 8 differences over 0.3 eV between those cases, r²SCAN+rVV10 had the right sign in 8, and was off by 0.63 eV (39%) on average. Most of the references rest on desorption peaks with an assumed prefactor, and are uncertain by about 15%. The largest misses, on diamond, are each for one mechanism. RPBE has no dispersion term, so can put a state that dispersion binds, as it does a large adsorbed molecule, far too high. The methods' agreement is therefore also counted without it."], "members": [{"member": "Si", "note": "The path rises with no saddle."}, {"member": "Si₀.₂₅Ge₀.₇₅", "note": "Its own record lists a doubt. Its saddle is very loose, or another motion's.", "r²SCAN+rVV10": 2.32, "HSE06-D3(BJ)": 2.2, "rev-vdW-DF2": 2.09, "RPBE": 2.06}, {"member": "Si₀.₅Ge₀.₅", "note": "Its own record lists a doubt. Its saddle is very loose, or another motion's.", "r²SCAN+rVV10": 2.31, "HSE06-D3(BJ)": 2.2, "rev-vdW-DF2": 2.1, "RPBE": 2.07}, {"member": "Si₀.₇₅Ge₀.₂₅", "note": "Its own record lists a doubt. Its saddle is very loose, or another motion's.", "r²SCAN+rVV10": 2.31, "HSE06-D3(BJ)": 2.2, "rev-vdW-DF2": 2.11, "RPBE": 2.08}], "agreement": {"margin": 0.03, "all methods but RPBE": {"on_each_member's_sign": {"agree": 3, "disagree": 0}, "on_each_pair's_order": {"agree": 0, "disagree": 0, "too_close_to_tell": 3}}, "all methods": {"on_each_member's_sign": {"agree": 3, "disagree": 0}, "on_each_pair's_order": {"agree": 0, "disagree": 0, "too_close_to_tell": 3}}, "HSE06-D3(BJ) against r²SCAN+rVV10": {"on_each_member's_sign": {"agree": 3, "disagree": 0}, "on_each_pair's_order": {"agree": 0, "disagree": 0, "too_close_to_tell": 3}, "mean_difference": -0.113, "mean_absolute_difference_as_percent_of_the_mean_size": 4.9, "mean_absolute_difference_in_changes_between_members_as_percent_of_their_mean_size": null}, "rev-vdW-DF2 against r²SCAN+rVV10": {"on_each_member's_sign": {"agree": 3, "disagree": 0}, "on_each_pair's_order": {"agree": 0, "disagree": 0, "too_close_to_tell": 3}, "mean_difference": -0.213, "mean_absolute_difference_as_percent_of_the_mean_size": 9.2, "mean_absolute_difference_in_changes_between_members_as_percent_of_their_mean_size": null}, "RPBE against r²SCAN+rVV10": {"on_each_member's_sign": {"agree": 3, "disagree": 0}, "on_each_pair's_order": {"agree": 0, "disagree": 0, "too_close_to_tell": 3}, "mean_difference": -0.243, "mean_absolute_difference_as_percent_of_the_mean_size": 10.5, "mean_absolute_difference_in_changes_between_members_as_percent_of_their_mean_size": null}}}, {"quantity": "the largest rise on the whole way from the reactants to the products, any desorption included, in eV", "methods_and_checks": ["Plane-wave PAW DFT on slabs in the DFT code, with no zero-point terms. A learned potential proposed the structures, r²SCAN+rVV10 converged them, and any other method is a single point on those. This sort of step missed our check against measurements. Against 6 measured barriers to the desorption of H₂ from Si, Ge and diamond, and of HCl and HBr from Ge, with zero-point terms added and the lowest of our mechanisms for each, r²SCAN+rVV10 was off by 0.33 eV on average (15% of their mean size), and too high in 4. On the same structures the error was 0.34 eV (15%) in HSE06-D3(BJ), 0.43 eV (19%) in rev-vdW-DF2, 0.49 eV (21%) in RPBE. Of 8 differences over 0.3 eV between those cases, r²SCAN+rVV10 had the right sign in 8, and was off by 0.63 eV (39%) on average. Most of the references rest on desorption peaks with an assumed prefactor, and are uncertain by about 15%. The largest misses, on diamond, are each for one mechanism. RPBE has no dispersion term, so can put a state that dispersion binds, as it does a large adsorbed molecule, far too high. The methods' agreement is therefore also counted without it."], "members": [{"member": "Si", "note": "No saddle was found.", "r²SCAN+rVV10": 2.8, "HSE06-D3(BJ)": 2.67, "rev-vdW-DF2": 2.35, "RPBE": 2.03}, {"member": "Si₀.₂₅Ge₀.₇₅", "note": "Its own record lists a doubt.", "r²SCAN+rVV10": 2.65, "HSE06-D3(BJ)": 2.55, "rev-vdW-DF2": 2.36, "RPBE": 2.06}, {"member": "Si₀.₅Ge₀.₅", "note": "Its own record lists a doubt.", "r²SCAN+rVV10": 2.65, "HSE06-D3(BJ)": 2.56, "rev-vdW-DF2": 2.38, "RPBE": 2.07}, {"member": "Si₀.₇₅Ge₀.₂₅", "note": "Its own record lists a doubt.", "r²SCAN+rVV10": 2.65, "HSE06-D3(BJ)": 2.54, "rev-vdW-DF2": 2.4, "RPBE": 2.08}], "agreement": {"margin": 0.03, "all methods but RPBE": {"on_each_member's_sign": {"agree": 4, "disagree": 0}, "on_each_pair's_order": {"agree": 0, "disagree": 1, "too_close_to_tell": 5}}, "all methods": {"on_each_member's_sign": {"agree": 4, "disagree": 0}, "on_each_pair's_order": {"agree": 0, "disagree": 2, "too_close_to_tell": 4}}, "HSE06-D3(BJ) against r²SCAN+rVV10": {"on_each_member's_sign": {"agree": 4, "disagree": 0}, "on_each_pair's_order": {"agree": 3, "disagree": 0, "too_close_to_tell": 3}, "mean_difference": -0.107, "mean_absolute_difference_as_percent_of_the_mean_size": 4.0, "mean_absolute_difference_in_changes_between_members_as_percent_of_their_mean_size": 28.9}, "rev-vdW-DF2 against r²SCAN+rVV10": {"on_each_member's_sign": {"agree": 4, "disagree": 0}, "on_each_pair's_order": {"agree": 0, "disagree": 1, "too_close_to_tell": 5}, "mean_difference": -0.315, "mean_absolute_difference_as_percent_of_the_mean_size": 11.7, "mean_absolute_difference_in_changes_between_members_as_percent_of_their_mean_size": 137.8}, "RPBE against r²SCAN+rVV10": {"on_each_member's_sign": {"agree": 4, "disagree": 0}, "on_each_pair's_order": {"agree": 0, "disagree": 2, "too_close_to_tell": 4}, "mean_difference": -0.627, "mean_absolute_difference_as_percent_of_the_mean_size": 23.3, "mean_absolute_difference_in_changes_between_members_as_percent_of_their_mean_size": 135.6}}}, {"quantity": "the reaction energy, in eV", "methods_and_checks": ["Plane-wave PAW DFT on slabs in the DFT code, with no zero-point terms. A learned potential proposed the structures, r²SCAN+rVV10 converged them, and any other method is a single point on those. This sort of step missed our check against measurements. Against 6 measured barriers to the desorption of H₂ from Si, Ge and diamond, and of HCl and HBr from Ge, with zero-point terms added and the lowest of our mechanisms for each, r²SCAN+rVV10 was off by 0.33 eV on average (15% of their mean size), and too high in 4. On the same structures the error was 0.34 eV (15%) in HSE06-D3(BJ), 0.43 eV (19%) in rev-vdW-DF2, 0.49 eV (21%) in RPBE. Of 8 differences over 0.3 eV between those cases, r²SCAN+rVV10 had the right sign in 8, and was off by 0.63 eV (39%) on average. Most of the references rest on desorption peaks with an assumed prefactor, and are uncertain by about 15%. The largest misses, on diamond, are each for one mechanism. RPBE has no dispersion term, so can put a state that dispersion binds, as it does a large adsorbed molecule, far too high. The methods' agreement is therefore also counted without it."], "members": [{"member": "Si", "r²SCAN+rVV10": 2.8, "HSE06-D3(BJ)": 2.67, "rev-vdW-DF2": 2.35, "RPBE": 2.03}, {"member": "Si₀.₂₅Ge₀.₇₅", "note": "Its own record lists a doubt.", "r²SCAN+rVV10": 2.65, "HSE06-D3(BJ)": 2.55, "rev-vdW-DF2": 2.36, "RPBE": 2.0}, {"member": "Si₀.₅Ge₀.₅", "note": "Its own record lists a doubt.", "r²SCAN+rVV10": 2.65, "HSE06-D3(BJ)": 2.56, "rev-vdW-DF2": 2.38, "RPBE": 2.02}, {"member": "Si₀.₇₅Ge₀.₂₅", "note": "Its own record lists a doubt.", "r²SCAN+rVV10": 2.65, "HSE06-D3(BJ)": 2.54, "rev-vdW-DF2": 2.4, "RPBE": 2.04}], "agreement": {"margin": 0.03, "all methods but RPBE": {"on_each_member's_sign": {"agree": 4, "disagree": 0}, "on_each_pair's_order": {"agree": 0, "disagree": 1, "too_close_to_tell": 5}}, "all methods": {"on_each_member's_sign": {"agree": 4, "disagree": 0}, "on_each_pair's_order": {"agree": 0, "disagree": 1, "too_close_to_tell": 5}}, "HSE06-D3(BJ) against r²SCAN+rVV10": {"on_each_member's_sign": {"agree": 4, "disagree": 0}, "on_each_pair's_order": {"agree": 3, "disagree": 0, "too_close_to_tell": 3}, "mean_difference": -0.107, "mean_absolute_difference_as_percent_of_the_mean_size": 4.0, "mean_absolute_difference_in_changes_between_members_as_percent_of_their_mean_size": 28.9}, "rev-vdW-DF2 against r²SCAN+rVV10": {"on_each_member's_sign": {"agree": 4, "disagree": 0}, "on_each_pair's_order": {"agree": 0, "disagree": 1, "too_close_to_tell": 5}, "mean_difference": -0.315, "mean_absolute_difference_as_percent_of_the_mean_size": 11.7, "mean_absolute_difference_in_changes_between_members_as_percent_of_their_mean_size": 137.8}, "RPBE against r²SCAN+rVV10": {"on_each_member's_sign": {"agree": 4, "disagree": 0}, "on_each_pair's_order": {"agree": 0, "disagree": 0, "too_close_to_tell": 6}, "mean_difference": -0.665, "mean_absolute_difference_as_percent_of_the_mean_size": 24.7, "mean_absolute_difference_in_changes_between_members_as_percent_of_their_mean_size": 111.1}}}]}